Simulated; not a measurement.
{"formula": "Ra3(AsO4)2", "space_group": "R-3m", "property": "refractive index and optical absorption", "method": {"name": "r²SCAN by independent particles, moved to HSE06's gap, without excitons, local fields, phonons or spin–orbit coupling", "program": "dft", "known_error": "In our tests on 54 crystals with direct gaps over 1.2 eV, it missed the refractive index measured below the gap by 3% on average, while Abbe numbers were about a quarter too high, and absorption near the edge was often only half the measured."}, "notes": ["The remaining notes are on the crystal's structure and ground state.", "Nearly all the compounds of Ra from which the hull is built are copies of like elements' compounds, so a missing competing phase is likelier than usual.", "The gap in r²SCAN is typically 20 to 30% too narrow, by our tests."], "caution": "Some of these results are doubtful; see the notes after them.", "values": {"refractive_index_at_long_wavelengths": 1.8, "electronic_permittivity": 3.24, "refractive_index_at_589_nm": 1.82, "refractive_index_at_589_nm_by_polarisation": {"across c": 1.82, "along c": 1.83}, "birefringence_at_long_wavelengths": 0.006, "birefringence_at_589_nm": 0.006, "abbe_number": 56, "onset_of_direct_absorption_at_1_per_μm_eV": 6.14, "onset_above_band_gap_eV": 0.36, "onset_of_direct_absorption_at_10_per_μm_eV": 6.91, "direct_absorption_at_589_nm_per_μm": 0, "efficiency_of_an_ideal_solar_cell_0.5_μm_thick_by_direct_absorption_percent": 0.0}, "structure": {"cell": {"a": 5.901, "c": 21.883}, "sites": [["Ra", "3a", 0, 0, 0], ["Ra", "6c", 0, 0, 0.2073], ["As", "6c", 0, 0, 0.4074], ["O", "6c", 0, 0, 0.3303], ["O", "18h", 0.1565, 0.8435, 0.5662]], "relaxed_in": "r²SCAN", "starting_structure": "a guess, made by putting other elements into another crystal's structure, with its cell estimated from like compounds, by learned potentials and a fit to DFT's volumes"}, "ground_state": {"method": "r²SCAN", "program": "dft", "energy_above_hull_meV_per_atom": 0, "magnetic_order": "none"}, "notes_on_the_results": {"notes": ["Every transition is moved up by 1.06 eV, which makes the least direct gap 6.04 eV, as in HSE06. The band gap in HSE06 is 5.78 eV, and without phonons nothing is absorbed between the two.", "The transition across r²SCAN's least direct gap, at Γ, is allowed: its Kane energy 2|p|²/m is 1.08 eV, as a mean over polarisations (1.6 across c and 0.00 along c). That is summed over the 4 transitions within about 0.03 eV of the lowest. Another strong transition lies only 0.10 eV higher, and isn't counted.", "The polarisations' onsets lie close together: their spread, from where one reaches 1 per μm to where all do, is 0.03 eV.", "Up to 13 eV, the mean ε₂, smoothed by 0.1 eV, has peaks of 5.2 at 8.4 eV and 3.6 at 11.2 eV.", "Spin–orbit coupling, which is left out, narrows the least direct gap by 0.08 eV, and may move the onsets by as much.", "The onsets share the error of HSE06's gap. In our tests on crystals other than halides to which it gave 4 to 6 eV, HSE06 missed 14 measured band gaps by 0.4 eV on average, nearly always too narrow, and 28 edges of absorption by as much, either way."]}, "run_times": {"this_property": ["HSE06 single point with band energies (13 atoms, 25 k-points, bands at 4 k-points): 21 s on 16 vCPUs (Intel Xeon).", "r²SCAN single point with independent-particle optics, 2 runs (13 atoms, 108 k-points): 32 s (1 k-point for the optics, 43 empty bands) and 27 min (60 empty bands, k·p interpolation between the k-points) on 4 vCPUs (Intel Xeon).", "Together these used 1.9 vCPU-hours."]}}